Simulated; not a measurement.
{"formula": "Sc3SnS6", "space_group": "R-3", "property": "Bader charges", "method": {"name": "r²SCAN, with Bader's analysis of the density", "program": "our DFT code", "known_error": "In our tests on over 100 crystals, our DFT code's and VASP's mean charges of an element differed by 0.01 e in the median, and by about 0.3 e at most, in perchlorates, where our DFT code's match a calculation with all the electrons."}, "notes": ["Sites are numbered by element in the order of the structure's list, and are given only where an element's atoms differ by 0.05 e or more.", "A Bader charge is not an oxidation state: in a salt it's usually smaller, and in an alloy it also counts how the atoms share the space.", "Our own script averages the atoms' charges, and gives any maximum of the density on a bond between two like atoms of a non-metal or metalloid to those atoms.", "The values leave out spin–orbit coupling."], "caution": "The crystal's structure or ground state is in some doubt; see the notes after the results.", "structure": {"cell": {"a": 10.89, "c": 13.072}, "sites": [["Sc", "18f", 0.0519, 0.269, 0.2084], ["Sn", "3a", 0, 0, 0], ["Sn", "3b", 0, 0, 0.5], ["S", "18f", 0.0163, 0.2283, 0.3982], ["S", "18f", 0.0321, 0.1905, 0.8737]], "relaxed_in": "r²SCAN", "starting_structure": "a calculated one from the Alexandria database"}, "values": {"mean_charges_e": {"Sc": 1.88, "Sn": 1.47, "S": -1.18}, "charges_of_unlike_sites_e": {"Sn1": 1.72, "Sn2": 1.22, "S1": -1.22, "S2": -1.15}, "mean_basin_volumes_Å3": {"Sc": 10.9, "Sn": 17.0, "S": 29.0}}, "ground_state": {"method": "r²SCAN", "program": "our DFT code", "energy_above_hull_meV_per_atom": 108, "magnetic_order": "none"}, "notes_on_the_results": {"notes": ["The remaining notes are on the crystal's structure and ground state.", "In r²SCAN, a gap as narrow as this crystal's is often half the real one, or less."]}, "run_times": {"this_property": ["Our DFT code, r²SCAN single point with Bader charges (20 atoms, 108 k-points): 11 s on 16 vCPUs (AMD EPYC)."]}}